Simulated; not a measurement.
{"formula": "LaZn", "space_group": "Cmcm", "property": "orbital make-up of the electronic states", "method": {"name": "r²SCAN, with Löwdin's projections of the states", "program": "our DFT code", "known_error": "In our tests on 61 crystals, our DFT code and VASP agreed within 0.05 eV on a centre and 1 point on a share nine times in ten, but another choice of orbitals often changes a share by 10 to 60% of itself, and typically moves a centre by 0.1 eV, or by 0.3 for an early metal's d and 0.7 for a metal's p."}, "notes": ["Our DFT code projects the states on free atoms' orbitals, made orthogonal by Löwdin's method, and our own script averages over energy, so counts and shares are approximate.", "A shell's centre is the mean energy of the middle 80% of its filled states, over all its element's atoms, and its marks are the means around their 10% and 90% points. Its count includes its share of the bonds, so a formally empty shell has one too.", "In our tests against measurement (in arXiv:1505.05245 and arXiv:2007.11150), r²SCAN put the d states of Zn and Cd 1.6 to 3.2 eV too high.", "Energies are from the Fermi level, and states are counted down to −12 eV, or −17 for La 5d and Zn 3d. A shell may have gaps between its marks, so its centre is a mean and needn't be a level. Weight in a distant band can pull a mark far out, and the centre too.", "Densities of states are of both spins, and are converged to about 5%, except beside narrow peaks and in dips. Those at the Fermi level are averaged over about 0.1 eV, so beside a steep edge they take in its tail.", "The rest of the states lies in shells that aren't named, such as most elements' outer s, or in no orbital, as between the atoms. Most metals' empty p shells aren't projected on, so their neighbours' counts and shares take in part of that weight.", "The d shell of La is wide enough to take in part of the neighbours' states, so its weight in the filled states and at the Fermi level can be too high.", "The f shell of La is empty in the free atom, so its count is mixed in from other states, and its weight in the filled states and at the Fermi level depends much on the projection."], "caution": "The crystal's structure or ground state is in some doubt; see the notes after the results.", "values": {"filled_shells": {"La 5d": {"electrons_per_atom": 2.6, "centre_eV": -1.3, "lower_mark_eV": -4.3, "upper_mark_eV": -0.2}, "La 4f": {"electrons_per_atom": 0.1, "centre_eV": -0.87, "lower_mark_eV": -4.0, "upper_mark_eV": -0.1}, "Zn 3d": {"electrons_per_atom": 9.9, "centre_eV": -7.18, "lower_mark_eV": -7.4, "upper_mark_eV": -6.9}}, "states_at_the_fermi_level_per_eV_per_atom": 0.93, "mean_states_per_eV_per_atom_in_ranges_from_the_fermi_level": {"−1.5 to 0 eV": 0.89, "−0.3 to 0 eV": 1.01, "0 to 0.3 eV": 0.86, "0 to 1.5 eV": 1.01}, "shares_at_the_fermi_level_percent": {"La 5d": 71, "La 4f": 7, "Zn 3d": 1, "the rest": 21}, "states_at_the_fermi_level_per_eV_per_atom_of_its_element": {"La 5d": 1.33, "La 4f": 0.13, "Zn 3d": 0.013}}, "structure": {"cell": {"a": 3.829, "b": 12.353, "c": 4.553}, "sites": [["La", "4c", 0, 0.1508, 0.25], ["Zn", "4c", 0, 0.4405, 0.25]], "relaxed_in": "r²SCAN", "starting_structure": "a calculated one from the Alexandria database"}, "ground_state": {"method": "r²SCAN", "program": "our DFT code", "energy_above_hull_meV_per_atom": 41, "magnetic_order": "ferromagnetic", "kind_of_order_is_decided_in_this_method": false}, "notes_on_the_results": {"notes": ["Within 1.5 eV of the Fermi level the density of states, per eV and atom and averaged over about 0.1 eV, is highest (1.25) at +0.55 eV. Within 1.5 eV of the Fermi level it is lowest (0.49) at the lower end of that range.", "The remaining notes are on the crystal's structure and ground state.", "The crystal lies 41 meV per atom above another structure of this formula, a measured one (COD 9008827) in space group Pm-3m.", "The magnetic order is undecided, since the lowest states are too close to rank with confidence. DFT often gives a metal weak moments that the real one lacks, so this one's may not be real."]}, "run_times": {"this_property": ["Our DFT code, r²SCAN single point with density of states, 2 runs (4 atoms, 800 k-points, 4,860-point k-mesh for the density of states, spin-polarised): 69 to 76 s each on 16 vCPUs (Intel Xeon)."]}}